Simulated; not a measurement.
{"formula": "Ba2CoIr3O12", "space_group": "C2/m", "property": "Mössbauer parameters", "of": {"nucleus": "193Ir"}, "method": {"name": "r²SCAN", "program": "dft", "known_error": "These runs use the DFT code's usual PAW data, as the ground state did."}, "notes": ["The hyperfine field rests on the calculated magnetic order, leaves out its orbital and dipolar parts, which can be as large, and isn't given as a value. It has hardly been tested at this nucleus, and may be several times off.", "Spin–orbit coupling is left out, which can move the gradients at and beside Ir. In our tests it moved some heavy elements' by next to nothing, and Bi's in Bi₂Se₃ by over half.", "The gradients are those of the magnetic state, whose order, uneven filling of the orbitals or slight distortion can give a site a gradient or an asymmetry that the structure's symmetry forbids.", "The gradient at Ir depends on how its open d shell is filled, which spin–orbit coupling, left out here, can change. In our tests on four salts of Fe with nearly degenerate d orbitals, the splittings were mostly 1.6 to 3 times too large.", "Where the asymmetry is near 1, the signs and Vzz's axis say little.", "The remaining notes are on the crystal's structure and ground state.", "The magnetic orders were compared without spin–orbit coupling, which is strong on Ir, and can change which is lowest.", "r²SCAN+U can choose the wrong magnetic order, or give one to a crystal that really has none.", "With a U, an order of the d orbitals can distort a crystal far more than it really does."], "caution": "The crystal's structure or ground state is in some doubt; see the notes after the results.", "structure": {"cell": {"a": 11.877, "b": 7.053, "c": 6.934, "beta": 124.01}, "sites": [["Ba", "4i", 0.356, 0, 0.6425], ["Co", "2a", 0, 0, 0], ["Ir", "2c", 0, 0, 0.5], ["Ir", "4e", 0.25, 0.25, 0], ["O", "4i", 0.0707, 0, 0.3156], ["O", "4i", 0.3367, 0, 0.0687], ["O", "8j", 0.1237, 0.1918, 0.0752], ["O", "8j", 0.1339, 0.1998, 0.6669]], "relaxed_in": "r²SCAN+U (U = 2.3 eV on Co)", "starting_structure": "a calculated one from the Alexandria database"}, "values": {"sites": {"Ir1": {"isomer_shift_mm_per_s": 0.4, "quadrupole_splitting_mm_per_s": -3.43, "Vzz_1e21_V_per_m2": -22.0, "asymmetry": 0.26, "Vzz_axis": "along c", "contact_hyperfine_field_T": null}, "Ir2": {"isomer_shift_mm_per_s": 0.33, "quadrupole_splitting_mm_per_s": -4.25, "Vzz_1e21_V_per_m2": -24.7, "asymmetry": 0.85, "Vzz_axis": "at 43° to its shortest bond (to O)", "contact_hyperfine_field_T": null}}, "mean_isomer_shift_mm_per_s": 0.35}, "ground_state": {"method": "r²SCAN+U", "program": "dft", "energy_above_hull_meV_per_atom": 70, "magnetic_order": "ferrimagnetic", "kind_of_order_is_decided_in_this_method": false}, "notes_on_the_results": {"notes": ["The parameters are for atoms at rest. Velocities are for the γ ray of 73 keV. They are calculated without the U, on the structure and in the magnetic order that r²SCAN+U gave. The splitting has the sign of eQVzz, for the ground level's tabulated quadrupole moment Q of +751 mb (Stone, IAEA, INDC(NDS)-0833, 2021). A site's number counts its element's sites in the structure's order.", "At Ir1 the calculation gives a contact hyperfine field of size 55.4 T.", "At Ir2 the calculation gives a contact hyperfine field of size 50.0 T.", "By Löwdin's projections in the DFT code, Ir1's d orbitals hold 6.68 electrons, and dxy + dx²−y² − (dxz + dyz)/2 − dz² is −0.12, with z along the axis of Vzz; Ir2's d orbitals hold 6.69 electrons, and dxy + dx²−y² − (dxz + dyz)/2 − dz² is −0.36, with z along the axis of Vzz. These counts move charge from anions to cations, so they compare only between sites with like neighbours, and to about 0.03 electron. A positive imbalance makes Vzz more positive, but uneven p orbitals, which aren't counted, often outweigh it.", "The isomer shift is against Ir metal, from the density at the nucleus by a straight line that is fitted to the measured shifts of 7 sites. So few sites make the known error itself unsure, and five of them are complex ions, which we calculated in salts of our own choice.", "The remaining notes are on the crystal's structure and ground state.", "The crystal's structure is within 0.1 Å of space group R-3m.", "The crystal's relaxation began in space group R-3m with 18 atoms in the primitive cell, and didn't keep that symmetry.", "The magnetic order is undecided, since the lowest states are too close to rank with confidence.", "The electrons with a U may settle in several states, and this is the lowest that a search found in this cell.", "The crystal comes out as a metal with its U, which suits insulators: a U favours moments, and an order of charges or orbitals that would open a gap can be missed."]}, "run_times": {"this_property": ["r²SCAN single point with electric field gradients (18 atoms, 9×9×9 k-mesh, spin-polarised): 3.7 min on 16 vCPUs (Intel Xeon).", "r²SCAN single point with electric field gradients on a coarser k-mesh as a check (18 atoms, 7×7×7 k-mesh, spin-polarised): 90 s on 16 vCPUs (Intel Xeon).", "r²SCAN single point (18 atoms, 48 k-points, spin-polarised): 55 s on 4 vCPUs (AMD EPYC).", "r²SCAN single point, 2 runs (18 atoms, 7×7×7 k-mesh, spin-polarised): 92 to 95 s each on 16 vCPUs (AMD EPYC).", "Together these used 2.3 vCPU-hours."]}}